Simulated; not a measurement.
{"formula": "Mn2Sb3O5I3", "space_group": "P-1", "property": "Mössbauer parameters", "of": {"nucleus": "121Sb"}, "method": {"name": "r²SCAN+rVV10", "program": "dft", "known_error": "In our tests its isomer shifts missed 16 measured ones by 0.5 mm/s on average, and its quadrupole couplings missed 83 measured ones of various elements, three of them Sb's, by 10% in the median."}, "notes": ["The hyperfine field rests on the calculated magnetic order, leaves out its orbital and dipolar parts, and isn't given as a value. At Sb in Pd₂MnSb it was 15% too large (Phys. Rev. C 13, OSTI 7362589).", "The isomer shift is against InSb, from the density at the nucleus by a straight line that is fitted to the measured shifts of 16 sites. In our tests that line put InSb itself at +0.47 mm/s, and not at zero. How well it ranks similar crystals hasn't been tested.", "Spin–orbit coupling is left out, which can move the gradients at and beside Sb and I. In our tests it moved some heavy elements' by next to nothing, and Bi's in Bi₂Se₃ by over half.", "The gradients are those of the magnetic state, whose order, uneven filling of the orbitals or slight distortion can give a site a gradient or an asymmetry that the structure's symmetry forbids.", "The remaining notes are on the crystal's structure and ground state.", "In our tests on oxides of divalent Mn or Ni, the gap in r²SCAN with a U was mostly too narrow, by up to 1.8 eV.", "r²SCAN+U+rVV10 can choose the wrong magnetic order, or give one to a crystal that really has none."], "structure": {"cell": {"a": 6.406, "b": 9.617, "c": 10.262, "alpha": 95.89, "beta": 107.2, "gamma": 92.39}, "sites": [["Mn", "2i", 0.2192, 0.417, 0.5002], ["Mn", "2i", 0.2493, 0.708, 0.7589], ["Sb", "2i", 0.2118, 0.434, 0.166], ["Sb", "2i", 0.2663, 0.7319, 0.4126], ["Sb", "2i", 0.2736, 0.1397, 0.2873], ["O", "2i", 0.0864, 0.3128, 0.2829], ["O", "2i", 0.1511, 0.6291, 0.5378], ["O", "2i", 0.356, 0.5413, 0.3545], ["O", "2i", 0.416, 0.2451, 0.4738], ["O", "2i", 0.4167, 0.2759, 0.1968], ["I", "2i", 0.1926, 0.8044, 0.0317], ["I", "2i", 0.2513, 0.4088, 0.8034], ["I", "2i", 0.2629, 0.9874, 0.6686]], "relaxed_in": "r²SCAN+U+rVV10 (U = 1.7 eV on Mn)", "starting_structure": "a calculated one from the Materials Project"}, "values": {"sites": {"Sb1": {"isomer_shift_mm_per_s": -4.67, "quadrupole_coupling_mm_per_s": 14.83, "Vzz_1e21_V_per_m2": -33.8, "asymmetry": 0.4, "Vzz_axis": "at 54° to its shortest bond (to O)", "contact_hyperfine_field_T": null}, "Sb2": {"isomer_shift_mm_per_s": -3.59, "quadrupole_coupling_mm_per_s": 15.6, "Vzz_1e21_V_per_m2": -35.6, "asymmetry": 0.23, "Vzz_axis": "at 45° to its shortest bond (to O)", "contact_hyperfine_field_T": null}, "Sb3": {"isomer_shift_mm_per_s": -4.47, "quadrupole_coupling_mm_per_s": 15.57, "Vzz_1e21_V_per_m2": -35.5, "asymmetry": 0.11, "Vzz_axis": "at 50° to its shortest bond (to O)", "contact_hyperfine_field_T": null}}, "mean_isomer_shift_mm_per_s": -4.24}, "ground_state": {"method": "r²SCAN+U+rVV10", "program": "dft", "energy_above_hull_meV_per_atom": 0, "magnetic_order": "antiferromagnetic"}, "notes_on_the_results": {"notes": ["The parameters are for atoms at rest. Velocities are for the γ ray of 37.13 keV. They are calculated without the U, on the structure and in the magnetic order that r²SCAN+U+rVV10 gave. The coupling is eQVzz, for the ground level's tabulated quadrupole moment Q of −543 mb (Stone, IAEA, INDC(NDS)-0833, 2021). A site's number counts its element's sites in the structure's order.", "At Sb1 the calculation gives a contact hyperfine field of size 1.1 T.", "At Sb2 the calculation gives a contact hyperfine field of size 0.4 T.", "At Sb3 the calculation gives a contact hyperfine field of size 4.3 T.", "By Löwdin's projections, Sb1's valence shell holds 1.76 s and 1.97 p electrons, of which the p orbital along the axis of Vzz holds 0.82 electrons, and the two across it 0.57 each on average; Sb2's valence shell holds 1.73 s and 1.99 p electrons, of which the p orbital along the axis of Vzz holds 0.86 electrons, and the two across it 0.57 each on average; Sb3's valence shell holds 1.75 s and 1.96 p electrons, of which the p orbital along the axis of Vzz holds 0.83 electrons, and the two across it 0.56 each on average. These counts move charge from anions to cations, so they compare only between sites with like neighbours, and to about 0.03 electron. In our tests such counts followed large changes of a gradient, but not always those of about 10%. In a few test crystals an s electron was worth about −19 mm/s of shift, and a p electron +1."]}, "run_times": {"this_property": ["r²SCAN+rVV10 single point, 2 runs (26 atoms, spin-polarised): 23 s (16 k-points) and 69 s (72 k-points) on 16 vCPUs (AMD EPYC).", "r²SCAN+rVV10 single point with electric field gradients (26 atoms, 72 k-points, spin-polarised): 3.5 min on 16 vCPUs (AMD EPYC).", "r²SCAN+rVV10 single point (26 atoms, 72 k-points, spin-polarised): 3.8 min on 16 vCPUs (AMD EPYC).", "Together these used 2.3 vCPU-hours."]}}